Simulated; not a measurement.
{"formula": "Ni7GeP2", "space_group": "I4/mmm", "property": "Bader charges", "method": {"name": "r²SCAN, with Bader's analysis of the density", "program": "our DFT code", "known_error": "In our tests on over 100 crystals, our DFT code's and VASP's mean charges of an element differed by 0.01 e in the median, and by about 0.3 e at most, in perchlorates, where our DFT code's match a calculation with all the electrons."}, "notes": ["Sites are numbered by element in the order of the structure's list, and are given only where an element's atoms differ by 0.05 e or more.", "A Bader charge is not an oxidation state: in a salt it's usually smaller, and in an alloy it also counts how the atoms share the space.", "Our own script averages the atoms' charges, and gives any maximum of the density on a bond between two like atoms of a non-metal or metalloid to those atoms.", "Electrons between the atoms, as in an electride, count as an atom's unless the density has a maximum there."], "caution": "The crystal's structure or ground state is in some doubt; see the notes after the results.", "values": {"mean_charges_e": {"Ni": 0.09, "Ge": 0.14, "P": -0.37}, "charges_of_unlike_sites_e": {"Ni1": -0.03, "Ni2": 0.22, "Ni3": 0.05}, "mean_basin_volumes_Å3": {"Ni": 10.8, "Ge": 13.0, "P": 12.9}}, "structure": {"cell": {"a": 3.622, "c": 17.4}, "sites": [["Ni", "2a", 0, 0, 0], ["Ni", "4d", 0, 0.5, 0.25], ["Ni", "8g", 0, 0.5, 0.1001], ["Ge", "2b", 0, 0, 0.5], ["P", "4e", 0, 0, 0.1724]], "relaxed_in": "r²SCAN", "starting_structure": "a calculated one from the Alexandria database"}, "ground_state": {"method": "r²SCAN", "program": "our DFT code", "energy_above_hull_meV_per_atom": 2, "magnetic_order": "ferromagnetic", "kind_of_order_is_decided_in_this_method": false}, "notes_on_the_results": {"notes": ["The remaining notes are on the crystal's structure and ground state.", "The magnetic order is undecided, since the lowest states are too close to rank with confidence. DFT often gives a metal weak moments that the real one lacks, so this one's may not be real."]}, "run_times": {"this_property": ["Our DFT code, r²SCAN single point with Bader charges (10 atoms, 800 k-points, spin-polarised): 2.3 min on 4 vCPUs (AMD EPYC)."]}}